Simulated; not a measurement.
{"formula": "Y2Se3", "space_group": "Fddd", "property": "point defect", "of": {"defect": "N on Se's site", "site": ["Se", "32h", 0.1178, 0.3729, 0.2063]}, "method": {"name": "HSE06 supercell at one k-point, with the atoms held where r²SCAN+rVV10 left them after a search in PBEsol, and corrected for its size", "program": "VASP 6.6.1, with our DFT code for the band gap and the permittivities, and pydefect 0.10.1 for the correction", "known_error": "Only two deep acceptors' levels were checked, which were 0.06 and 0.13 eV deeper than measured; it binds localised holes less deeply than our study in r²SCAN, by up to 2 eV in the widest gaps."}, "notes": ["Charges from +3 to −1 were calculated, in a supercell of 60 atoms whose images lie 11.5 Å apart. There, at one mean-value k-point, away from Γ, VASP relaxed 20 defect structures with PBEsol, and then, with r²SCAN+rVV10, the best at each charge that the defect held. A relaxation stops, often at its first step in the second functional, once it is predicted to gain under 4 meV more in the first or 8 meV in the second, and that gain is counted. One that runs out of steps may have up to 50 meV left. The size correction (after Kumagai and Oba) uses a static permittivity of 14.3 to 15.1 by axis. Of two sites it is on the one that is lowest at a charge of −1, by 0.12 eV in PBEsol. Its other charges were started only there, and on another site its levels may differ.", "The remaining notes are on the crystal's structure and ground state.", "The gap in r²SCAN+rVV10 is typically 20 to 30% too narrow, by our tests."], "caution": "Some of these results are doubtful; see the notes after them.", "structure": {"origin_choice": 2, "cell": {"a": 8.176, "b": 11.46, "c": 24.404}, "sites": [["Y", "16g", 0.125, 0.125, 0.0409], ["Y", "16g", 0.125, 0.125, 0.3779], ["Se", "16e", 0.368, 0.125, 0.125], ["Se", "32h", 0.1178, 0.3729, 0.2063]], "relaxed_in": "r²SCAN+rVV10", "starting_structure": "a calculated one from the Materials Project"}, "values": {"host_band_gap_eV": 2.07, "stable_charges": [1, -1], "further_charges_may_be_stable": true, "transition_levels": [{"charges": "+1/-1", "above_valence_band_eV": 0.12, "below_conduction_band_eV": 1.96}]}, "ground_state": {"method": "r²SCAN+rVV10", "program": "our DFT code", "energy_above_hull_meV_per_atom": 0, "magnetic_order": "none"}, "notes_on_the_results": {"notes": ["VASP then ran HSE06 on three of the defect's structures and on the perfect cell, with the atoms held. Those are the states that were stable in r²SCAN or might become so, and the hybrid hasn't tested any other charge. The valence-band top is the perfect cell's highest level, moved by r²SCAN's step from its k-point to the true top, and the gap of 2.1 eV is HSE06's by our DFT code.", "As the Fermi level rises through the gap, the defect's charge goes from +1 to −1. (+1/−1) lies 0.12 eV above the valence-band top and 1.96 eV below the conduction-band bottom. It takes more than one electron at once, but there the charge 0 lies 0.08 eV higher by a hydrogen-like estimate, so near that a negative U isn't shown.", "Counting from the valence-band top, the study from r²SCAN+rVV10's energies, in the same gap, has (0/−1) at 0.05 eV. That study's energy at a charge of 0 isn't plain r²SCAN's, whose self-interaction tends to spread a carrier. The trapped hole's energy is taken from its orbital, as calculated in the same structure without that carrier.", "At a charge of −1, it has 4 Y at 2.28 to 2.38 Å, where Se had 4 Y at 2.85 Å, and lies 0.6 Å off the site. At a charge of +1, it has 1 Se at 1.98 Å and 3 Y at 2.21 to 2.37 Å, where Se had 4 Y at 2.85 Å (of which 2 Y are now 3.65 to 4.57 Å away), and lies 2.6 Å off the site.", "At a charge of +1 it has moved so far that it is really an interstitial beside a vacancy. Only the nearest neighbours are listed, so longer bonds may be left out.", "No starting structure put a second hole into the first one's distortion, so a state with two may lie lower than any here, which would deepen its level or add one.", "A charge of 0 came out stable in r²SCAN, and here its energy is only an estimate, so the level that skips it may be false."]}, "run_times": {"this_property": ["Our DFT code, r²SCAN single point (20 atoms, 25 k-points): 19 s on 4 vCPUs (AMD EPYC).", "Our DFT code, r²SCAN single point (20 atoms, 96 k-points): 13 s on 16 vCPUs (AMD EPYC).", "Our DFT code, r²SCAN single point with band energies (20 atoms, 25 k-points, bands at 33 k-points): 14 s on 16 vCPUs (AMD EPYC).", "Our DFT code, r²SCAN single point with band energies (20 atoms, 25 k-points, bands at 8 k-points): 22 s on 4 vCPUs (AMD EPYC).", "Our DFT code, HSE06 single point with band energies (20 atoms, 25 k-points, bands at 1 k-point): 2.8 min on 32 vCPUs (AMD EPYC).", "Our DFT code, r²SCAN single point with band energies (20 atoms, 32 k-points, bands at 4 k-points): 20 s on 4 vCPUs (AMD EPYC).", "Our DFT code, r²SCAN DFPT Γ-point phonons, permittivity and Born charges with their ground state (20 atoms, 32 k-points, further k-points of its own for the field's response): 2.4 min on 16 vCPUs (AMD EPYC).", "pydefect, finite-size charge corrections, 32 runs: 2 to 5 s each on 4 vCPUs, summing to 82 s.", "Its runs, timed or not, include those on the perfect crystal, and the semilocal search for the defect's structures."]}}